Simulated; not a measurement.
{"step": "HCOOH* → COOH* + H*", "covered_by": "(MeCp)*, 3 in the cell, or 1.9 a nm²", "abbreviations": {"MeCp": "methylcyclopentadienyl, C6H7"}, "face": "Rh(111)", "about": "Part of a network of reactions for the thermal atomic layer deposition of Rh on itself. The slab was cut from the crystal at rev-vdW-DF2's lattice (a = 3.811 Å), and is 6.6 Å thick, with its lowest 50% of atoms held. In rev-vdW-DF2's tests of this slab with Cl, CO and an adatom, a finer k-mesh than the energies' moved an energy of adsorption by up to 0.01 eV (0.6%), a wider cell (where the site was the same) by 0.04 eV (2.1%), and more held layers by 0.06 eV (3.0%), where the percentages are of those energies' mean size. The clean slab has no moment in rev-vdW-DF2, but r²SCAN+rVV10 has a magnetic state that is 3 meV an atom lower, which isn't used.", "method": "Plane-wave PAW DFT in our DFT code. rev-vdW-DF2 made the structures and vibrations, from starts that learned potentials proposed, and r²SCAN+rVV10, optB88-vdW and RPBE are single points on those structures. optB88-vdW is close kin to rev-vdW-DF2, so their agreement shows little. RPBE has no dispersion, so it binds large fragments too weakly, to the slab and to each other. A star marks what is adsorbed. Energies are electronic, with no zero-point energy unless they say so. PET-MAD ran with D3 dispersion. The slab is Rh100, with its lowest 50 atoms held, in a cell of 1.57 nm² by 25 Å, with a dipole correction. Its k-mesh is 2×2 shifted for structures and 3×3 for energies, which are extrapolated from a Gaussian smearing of 0.2 eV. Each energy had a search for lower electronic states. rev-vdW-DF2's also tested for a magnet, and the other methods have spin only where it found one. In a bond or a structure the slab's atoms are marked (s) and the layer's (l), and z is from the slab's highest atom under the layer alone. Atoms count as bonded within 1.22 times the sum of their covalent radii plus 0.1 Å, and hollows of different stacking aren't told apart. Wavenumbers are with the slab held still, so by the reduced mass the stretch of a bond to one of its atoms is too low, by up to about half where that atom is much the lighter. The layer is held still too, so the stretch of a heavy atom's bond to one of its light atoms can be several times too low. The layer's copies are spectators, and whatever the equation names is added to them. Every structure has that same count, which stay whole on the slab but are arranged anew, and its energy is taken against the layer alone, as its own search arranged it, which needn't be the lowest way. What is added can squeeze the spectators into the rest of a small cell, which can cost more than on a wide face at this coverage. Only a metal atom that is added, bare or in a complex, may bond to spectators, and not if one of its ligands is their like. Any other bond to one counts as another species, and so as another step. Whether such a layer would form, or last at a process's temperature, isn't tested here. Each reactant and product is at its lowest found, in a cell of its own with the whole layer.", "the_layer_alone_in_rev-vdW-DF2": {"copies_by_their_bonds": {"C to 1 Rh (×5)": 3}}, "search": "The learned potential PET-MAD began 18 scans and 40 guesses with the bonds half made, tried tops in 64 further arrangements of the spectators, and refined the lowest. DFT tried 3 of its lowest paths, and a lower one may exist. Moves between sites, of the spectators too, are taken to be faster than the step.", "known_errors": ["Against 15 barriers of small molecules on Ru, Rh, Ir and NiAl, derived from measurements (three are those of functionals that match molecular beams, one of them RPBE), the mean absolute error was 0.41 eV (46% of the mean size) in rev-vdW-DF2, 0.50 (55%) in r²SCAN+rVV10, 0.35 (39%) in optB88-vdW and 0.16 (18%) in RPBE. On average rev-vdW-DF2 put the 7 from the gas 0.56 eV (77%) too low, the 5 splittings on the surface 0.29 eV (31%) too low and the 3 recombinations 0.28 eV (22%) too high. In rev-vdW-DF2, 29 differences between them of over 0.2 eV (0.87 on average) were 58% off, and 86% had the right sign. So rev-vdW-DF2 missed our pass mark (0.2 eV and 25%, with differences under 50% off and 85% right in sign). RPBE met it. Trends between faces are barely tested. No measured case had a halogen, a precursor or a large ligand, or was on Mo or a silicide.", "That check is of clean faces. Among spectators only two values were checked, water's binding among O on Ru and CO's barrier to burning among O on Rh (with 0.44 of a layer, against the measured 0.5), and the mean absolute error was 0.18 eV (20% of the mean size) in rev-vdW-DF2, 0.33 (37%) in r²SCAN+rVV10, 0.18 (21%) in optB88-vdW and 0.27 (30%) in RPBE. These are too few for a pass.", "A lower arrangement may exist. A fragment that is no step's reactant has seldom had such a start.", "Of 161 random states and tops on covered faces, a search twice as long from another seed found one lower by over 0.1 eV for 29 (18%), by 1.12 eV at most, and only a higher one for 25. It found one for 1 of the 2 that had none.", "In 14 random cases with no spin in the narrower cells, VASP's r²SCAN+rVV10 gave the saddles' heights over their two ends within 0.008 eV of this program's on average (1.0% of their mean size), and 0.04 eV at worst."], "outcome": "The top is a saddle that was converged on DFT's forces, with a negative curvature along its mode. DFT relaxations from its two sides gave the structures before and after it. Those could stop at 0.05 eV/Å, so either may be a shelf and no true minimum.", "top_above_the_reactants_eV": {"covered": {"rev-vdW-DF2": 0.37, "r²SCAN+rVV10": 0.32, "optB88-vdW": 0.42, "RPBE": 0.42, "range": "0.10 eV, 26% of their mean size (0.10 eV without RPBE)"}, "clean": {"rev-vdW-DF2": 0.46, "r²SCAN+rVV10": 0.41, "optB88-vdW": 0.49, "RPBE": 0.62}}, "top_above_the_free_molecule_eV": {"covered": {"rev-vdW-DF2": -0.25, "r²SCAN+rVV10": -0.48, "optB88-vdW": -0.28, "RPBE": 0.6, "range": "1.08 eV, 268% of their mean size (0.23 eV without RPBE)", "signs": "differ, but only by RPBE's"}, "clean": {"rev-vdW-DF2": -0.28, "r²SCAN+rVV10": -0.53, "optB88-vdW": -0.28, "RPBE": 0.53}}, "top_above_the_products_eV": {"covered": {"rev-vdW-DF2": 1.15, "r²SCAN+rVV10": 1.26, "optB88-vdW": 1.11, "RPBE": 0.92, "range": "0.34 eV, 31% of their mean size (0.15 eV without RPBE)"}, "clean": {"rev-vdW-DF2": 1.05, "r²SCAN+rVV10": 1.15, "optB88-vdW": 1.0, "RPBE": 1.03}}, "reaction_energy_eV": {"covered": {"rev-vdW-DF2": -0.78, "r²SCAN+rVV10": -0.94, "optB88-vdW": -0.7, "RPBE": -0.5, "range": "0.44 eV, 60% of their mean size (0.24 eV without RPBE)", "signs": "agree"}, "clean": {"rev-vdW-DF2": -0.59, "r²SCAN+rVV10": -0.75, "optB88-vdW": -0.5, "RPBE": -0.41}}, "rise_of_the_top_from_the_clean_face_eV": {"rev-vdW-DF2": 0.03, "r²SCAN+rVV10": 0.05, "optB88-vdW": 0.0, "RPBE": 0.06, "range": "0.06 eV, of values near zero (0.05 eV without RPBE)", "signs": "too near zero to tell"}, "rates": {"about": "By transition-state theory, at kT/h over the highest in free energy of the top and the two sides, with no tunnelling, diffusion or count of equivalent paths. Where two fragments meet, a constant is per site, and is to be multiplied by both coverages. The adsorbate's atoms vibrate harmonically on a rigid slab, with imaginary modes and those under 50 cm⁻¹ raised to that, which understates the entropy of what is loosely bound. They leave out the layer's own vibrations and the entropy of its arrangements.", "°C": [200, 300, 400], "forward": {"rev-vdW-DF2_zero_point_change_to_the_top_eV": -0.06, "rev-vdW-DF2_prefactor_over_the_top_at_300_°C_per_s": "3.4e+12", "log10_rate_constant_per_s": {"rev-vdW-DF2": [9.2, 9.8, 10.2], "r²SCAN+rVV10": [9.8, 10.3, 10.7], "optB88-vdW": [8.7, 9.4, 9.9], "RPBE": [8.7, 9.4, 9.9], "range": [1.1, 0.9, 0.8], "range_without_RPBE": [1.1, 0.9, 0.8]}}, "backward": {"rev-vdW-DF2_zero_point_change_to_the_top_eV": 0.02, "rev-vdW-DF2_prefactor_over_the_top_at_300_°C_per_s": "8.9e+12", "log10_rate_constant_per_s": {"rev-vdW-DF2": [0.4, 2.6, 4.2], "r²SCAN+rVV10": [-0.8, 1.6, 3.3], "optB88-vdW": [0.8, 2.9, 4.5], "RPBE": [2.9, 4.7, 5.9], "range": [3.7, 3.1, 2.6], "range_without_RPBE": [1.6, 1.3, 1.2]}}, "from_the_gas": {"about": "Of an ideal gas that is trapped at every collision, and then either leaves or takes this step, on 15 sites a nm². It assumes a free way to where the path begins, which may be a ready hole in the layer, so the real chance may be orders of magnitude lower.", "collisions_per_site_and_s_at_10_Pa": [12000.0, 11000.0, 10000.0], "log10_chance_per_collision_if_the_way_in_is_free": {"rev-vdW-DF2": [-1.0, -1.4, -1.7], "r²SCAN+rVV10": [0.0, -0.1, -0.3], "optB88-vdW": [-0.8, -1.2, -1.5], "RPBE": [-10.0, -8.9, -8.1], "range": [10.0, 8.8, 7.8], "range_without_RPBE": [1.0, 1.3, 1.4]}}}, "in_rev-vdW-DF2": {"apart": {"HCOOH*": "O to 1 Rh", "H*": "H to 3 Rh", "COOH*": "O to 1 Rh; C to 1 Rh"}, "along_the_path": {"before": {"eV_against_the_top_on_the_structures_mesh": -0.15, "parting_C2–H3_Å": 1.11, "bonded": "O to 1 Rh; C to 1 Rh"}, "top": {"eV_against_the_top_on_the_structures_mesh": 0.0, "parting_C2–H3_Å": 1.2, "bonded": "O to 1 Rh; C to 1 Rh; H to 1 Rh"}, "after": {"eV_against_the_top_on_the_structures_mesh": -0.8, "parting_C2–H3_Å": 2.49, "bonded": "O to 1 Rh; C to 1 Rh; H to 3 Rh"}}, "at_the_top": {"bonds_to_the_slab_Å": {"O1–Rh(s)": [2.17], "C2–Rh(s)": [2.09], "H3–Rh(s)": [1.86]}, "own_bonds_Å": {"O1–C2": 1.28, "C2–H3": 1.2, "C2–O4": 1.37, "O4–H5": 0.98}, "bader_charge_e": -0.33, "bader_charges_e": {"O1": -1.09, "C2": 1.2, "H3": 0.05, "O4": -1.06, "H5": 0.56}, "work_function_eV": {"the_layer_alone": 3.85, "with_it": 3.79}, "wavenumbers_cm-1": "195i 69 102 149 213 275 464 601 842 1010 1071 1220 1368 1965 3561", "to_the_nearest_spectators_Å": ["O4–H(l) 2.78", "O1–H(l) 2.79", "H3–H(l) 2.97"], "structure_Å": "O1 0.00 0.00 1.92; C2 -1.27 0.10 1.85; H3 -1.94 -0.89 1.66; O4 -1.91 0.90 2.76; H5 -1.22 1.44 3.18; Rh(s) 0.61 -0.18 -0.15; Rh(s) -2.10 -0.18 -0.05; H(l) -4.37 -0.36 2.44; H(l) 1.85 -2.03 2.40; H(l) -2.65 -3.65 2.48"}}, "notes": ["Some of the clean face's values are from a cell of another width.", "On the clean face, the saddle's mode hardly changes the reacting C–H distance, so it's mainly another motion, such as a turn, a slide or an approach to the slab.", "In RPBE the reactant lies above the free molecule at this structure, so barriers and rates from that state mean little there."], "doubts": ["The barrier to getting through the layer from the gas has no estimate here, and may be what limits this step.", "Some of these results are doubtful; see the notes after them."], "notes_on_the_results": {"doubts": ["In rev-vdW-DF2 1 of 5 starts of HCOOH* on the clean face didn't stay as they were. The lowest of those became COOH* + H*, 0.43 eV below the given state, which may be short-lived."]}, "run_times": ["a search for a fragment's layers with the learned potential PET-MAD (191 atoms): 3,828 s on 16 vCPUs (AMD EPYC).", "anneals by molecular dynamics, and relaxations with a learned potential, and not DFT (139 atoms): 109 s on one shared H100.", "relaxations with a learned potential, and not DFT (139 atoms): 2 s on one shared H100.", "rev-vdW-DF2 relaxation of a slab in our DFT code, 4 runs (139 atoms): 261 to 433 s each on 16 vCPUs (AMD EPYC).", "a run of our DFT code that needed more memory (139 atoms): 1,418 s on 16 vCPUs (AMD EPYC).", "rev-vdW-DF2 single point on a slab in our DFT code, with a search for lower electronic states (139 atoms): 635 s on 32 vCPUs (AMD EPYC).", "a search for a fragment's poses with the learned potential PET-MAD (105 atoms): 525 s on 16 vCPUs (AMD EPYC).", "a search for a step's saddles with the learned potential PET-MAD, 2 runs (105 to 144 atoms): 2,105 to 2,205 s each on 16 vCPUs (AMD EPYC, Intel Xeon).", "a search for a fragment's poses among spectators with the learned potential PET-MAD (144 atoms): 555 s on 16 vCPUs (AMD EPYC).", "rev-vdW-DF2 search for a saddle and its ends in our DFT code, with the learned potential PET-MAD choosing the steps (144 atoms): 2,220 s on 16 vCPUs (Intel Xeon).", "rev-vdW-DF2 single point on a slab in our DFT code, with a search for lower electronic states, 3 runs (139 to 144 atoms): 92 to 1,576 s each on 16 vCPUs (AMD EPYC, Intel Xeon).", "r²SCAN+rVV10 single point on a slab in our DFT code, with a search for lower electronic states, 2 runs (139 to 144 atoms): 562 to 1,041 s each on 16 vCPUs (Intel Xeon).", "optB88-vdW single point on a slab in our DFT code, with a search for lower electronic states, 2 runs (139 to 144 atoms): 127 to 456 s each on 16 vCPUs (AMD EPYC, Intel Xeon).", "RPBE single point on a slab in our DFT code, with a search for lower electronic states, 2 runs (139 to 144 atoms): 92 to 117 s each on 16 vCPUs (AMD EPYC).", "rev-vdW-DF2 force constants of an adsorbate by finite differences in our DFT code (144 atoms): 1,117 s on 16 vCPUs (AMD EPYC)."]}